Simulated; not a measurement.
{"formula": "CsAsSe3", "space_group": "P2_1", "property": "orbital make-up of the electronic states", "method": {"name": "r²SCAN+rVV10, with Löwdin's projections of the states", "program": "our DFT code", "known_error": "In our tests on 61 crystals, our DFT code and VASP agreed within 0.05 eV on a centre and 1 point on a share nine times in ten, but another choice of orbitals often changes a share by 10 to 60% of itself, and typically moves a centre by 0.1 eV, or by 0.3 for an early metal's d and 0.7 for a metal's p."}, "notes": ["Our DFT code projects the states on free atoms' orbitals, made orthogonal by Löwdin's method, and our own script averages over energy, so counts and shares are approximate.", "A shell's centre is the mean energy of the middle 80% of its filled states, over all its element's atoms, and its marks are the means around their 10% and 90% points. Its count includes its share of the bonds, so a formally empty shell has one too.", "Energies are from the valence-band top, and states are counted down to −17 eV. A shell may have gaps between its marks, so its centre is a mean and needn't be a level. Weight in a distant band can pull a mark far out, and the centre too.", "The shares of the highest filled and the lowest empty state are means over any states that are degenerate with them. Those within 0.3 eV can differ, since a flatter band nearby can outweigh that state.", "The rest of the states lies in shells that aren't named, such as most elements' outer s, or in no orbital, as between the atoms. Most metals' empty p shells aren't projected on, so their neighbours' counts and shares take in part of that weight.", "The empty d shell of Cs isn't projected on, so the other atoms' shares take in part of that weight.", "These states are calculated without spin–orbit coupling, which would split Cs 5p and Se 4p.", "The remaining notes are on the crystal's structure and ground state.", "The gap in r²SCAN+rVV10 is typically 20 to 30% too narrow, by our tests."], "values": {"filled_shells": {"Cs 5p": {"electrons_per_atom": 6.0, "centre_eV": -7.81, "lower_mark_eV": -7.9, "upper_mark_eV": -7.7}, "As 4s": {"electrons_per_atom": 1.8, "centre_eV": -10.38, "lower_mark_eV": -14.3, "upper_mark_eV": -3.9}, "As 4p": {"electrons_per_atom": 3.0, "centre_eV": null, "lower_mark_eV": null, "upper_mark_eV": -1.1}, "Se 4p": {"electrons_per_atom": 4.4, "centre_eV": -2.26, "lower_mark_eV": -6.0, "upper_mark_eV": -0.4}}, "shares_within_0.3_eV_of_the_valence_band_top_percent": {"Se 4p": 86, "As 4p": 8, "As 4s": 3, "the rest": 3}, "shares_within_0.3_eV_of_the_conduction_band_bottom_percent": {"Se 4p": 56, "As 4p": 27, "As 4s": 3, "the rest": 14}, "shares_of_the_highest_filled_state_percent": {"Se 4p": 84, "As 4p": 10, "As 4s": 3, "the rest": 3}, "shares_of_the_lowest_empty_state_percent": {"Se 4p": 54, "As 4p": 28, "As 4s": 3, "the rest": 15}}, "structure": {"cell": {"a": 5.015, "b": 7.871, "c": 8.548, "beta": 99.9}, "sites": [["Cs", "2a", 0.0625, 0, 0.1862], ["As", "2a", 0.2824, 0.0488, 0.7573], ["Se", "2a", 0.0885, 0.4015, 0.4182], ["Se", "2a", 0.4157, 0.6139, 0.4408], ["Se", "2a", 0.486, 0.8292, 0.905]], "relaxed_in": "r²SCAN+rVV10", "starting_structure": "a calculated one from the Alexandria database"}, "ground_state": {"method": "r²SCAN+rVV10", "program": "our DFT code", "energy_above_hull_meV_per_atom": 0, "magnetic_order": "none"}, "notes_on_the_results": {"notes": ["Part of As 4p lies far down, among the s bands, which pull its lower mark down to −10.1 eV, and can pull its centre too, which comes out at −3.61 eV, so neither is given as a value.", "The highest energy at which Cs 5p holds most of the states is −7.67 eV, and the next band begins 2.65 eV above that."]}, "run_times": {"this_property": ["Our DFT code, r²SCAN+rVV10 single point with density of states (10 atoms, 60 k-points, 539-point k-mesh for the density of states): 54 s on 16 vCPUs (AMD EPYC)."]}}